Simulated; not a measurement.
{"formula": "K2SiAs2", "space_group": "Ibam", "property": "Seebeck coefficient against doping and temperature", "of": {"carriers": "holes"}, "method": {"name": "Boltzmann equation at a constant relaxation time, on r²SCAN's bands with spin–orbit coupling and without rVV10", "program": "The DFT code and BoltzTraP2 26.3.1", "known_error": "In our only tests with gaps over 1 eV in r²SCAN, on three oxides and TiCoSb, whose gaps reach 2.2 eV, it fell short of all 14 measured coefficients, typically by a third."}, "notes": ["BoltzTraP2 interpolated the bands from 369 k-points that symmetry leaves distinct, and misses further points near the edges by about 1 meV.", "Each mass is that of one parabolic band with as many holes and the same conductivity or Seebeck coefficient.", "While one sign of carrier conducts, the coefficient depends on how the relaxation time changes with energy, and not on its length. The second set of values has scattering in proportion to the density of states, which in doped crystals missed measurements by more, nearly always falling short, and sometimes had the wrong sign.", "The highest power factor is sought among the dopings of 10¹⁷ to 10²¹ per cm³ that give the coefficient the carriers' own sign, and leave the Fermi level within 0.5 eV of the gap.", "Doping only moves the Fermi level in the static crystal's bands, which is crude at 10²¹ per cm³. Phonon drag and polarons are left out, and whether the crystal can be so doped or so heated isn't calculated.", "The remaining notes are on the crystal's structure and ground state.", "The gap in r²SCAN+rVV10 is typically 20 to 30% too narrow, by our tests."], "caution": "Some of these results are doubtful; see the notes after them.", "structure": {"cell": {"a": 6.932, "b": 13.216, "c": 6.323}, "sites": [["K", "8j", 0.1629, 0.3563, 0], ["Si", "4a", 0, 0, 0.25], ["As", "8j", 0.1688, 0.101, 0]], "relaxed_in": "r²SCAN+rVV10", "starting_structure": "a calculated one from the Materials Project"}, "values": {"net_doping_per_cm3": [1e+18, 1e+19, 1e+20, 1e+21], "seebeck_coefficient_microvolt_per_K": {"300 K": [558, 362, 182, 60], "600 K": [661, 463, 270, 95], "900 K": [696, 507, 310, 119]}, "seebeck_coefficient_with_scattering_by_density_of_states_microvolt_per_K": {"300 K": [487, 291, 114, 62], "600 K": [599, 402, 215, 99], "900 K": [658, 470, 278, 116]}, "seebeck_coefficient_by_axis_microvolt_per_K": {"a": {"300 K": [534, 337, 149, -4], "600 K": [605, 407, 210, 33], "900 K": [588, 460, 266, 117]}, "b": {"300 K": [534, 337, 150, -6], "600 K": [605, 406, 210, 17], "900 K": [627, 441, 243, 45]}, "c": {"300 K": [565, 369, 190, 66], "600 K": [671, 473, 280, 102], "900 K": [707, 515, 318, 123]}}, "conductivity_over_relaxation_time_1e18_per_ohm_m_s": {"300 K": [0.026, 0.26, 2.5, 19], "600 K": [0.022, 0.22, 2.1, 18], "900 K": [0.019, 0.19, 1.9, 16]}, "conductivity_over_relaxation_time_by_axis_1e18_per_ohm_m_s": {"a": {"300 K": [0.0046, 0.045, 0.4, 1.2], "600 K": [0.0027, 0.027, 0.24, 1.0], "900 K": [0.0019, 0.018, 0.17, 1.0]}, "b": {"300 K": [0.013, 0.13, 1.1, 3.8], "600 K": [0.0078, 0.077, 0.7, 3.0], "900 K": [0.0052, 0.051, 0.47, 2.5]}, "c": {"300 K": [0.062, 0.62, 6.0, 51], "600 K": [0.055, 0.55, 5.4, 49], "900 K": [0.051, 0.51, 5.0, 46]}}, "undoped_seebeck_coefficient_microvolt_per_K": {"900 K": -137}, "undoped_seebeck_coefficient_with_scattering_by_density_of_states_microvolt_per_K": {"900 K": -162}, "undoped_seebeck_coefficient_by_axis_microvolt_per_K": {"a": {"900 K": -781}, "b": {"900 K": -338}, "c": {"900 K": 51}}, "undoped_conductivity_over_relaxation_time_1e18_per_ohm_m_s": {"900 K": 0.0026}, "undoped_conductivity_over_relaxation_time_by_axis_1e18_per_ohm_m_s": {"a": {"900 K": 0.0014}, "b": {"900 K": 0.00092}, "c": {"900 K": 0.0056}}, "undoped_carriers_of_each_sign_per_cm3": {"900 K": 5.9e+16}, "fermi_level_below_the_valence_band_top_eV": {"300 K": [-0.1, -0.04, 0.03, 0.17], "600 K": [-0.27, -0.15, -0.02, 0.16], "900 K": [-0.46, -0.28, -0.09, 0.14]}, "conductivity_mass_in_electron_masses": {"300 K": [1.1, 1.1, 1.1, 1.5], "600 K": [1.3, 1.3, 1.3, 1.6], "900 K": [1.5, 1.5, 1.5, 1.7]}, "seebeck_mass_in_electron_masses": {"300 K": [1.7, 1.7, 1.8, 2.0], "600 K": [1.8, 1.8, 1.8, 1.7], "900 K": [1.7, 1.7, 1.7, 1.5]}, "highest_power_factor_over_relaxation_time_1e10_W_per_m_K2_s": {"300 K": 9.4, "600 K": 21, "900 K": 27}, "doping_at_that_power_factor_per_cm3": {"300 K": 4e+20, "600 K": 4e+20, "900 K": 5e+20}, "seebeck_coefficient_at_that_power_factor_microvolt_per_K": {"300 K": 109, "600 K": 163, "900 K": 176}, "gap_of_these_bands_eV": 1.34}, "ground_state": {"method": "r²SCAN+rVV10", "program": "dft", "energy_above_hull_meV_per_atom": 0, "magnetic_order": "none"}, "notes_on_the_results": {"notes": ["The bands have a gap of 1.34 eV, against a gap of 1.34 eV without spin–orbit coupling.", "Within 0.3 eV of their top, the valence bands have maxima at the zone-boundary point k = (0, 1, 0) (one valley). Here k is in the reciprocal axes of the conventional cell. Valleys with a barrier of under 15 meV between them count as one.", "The undoped values hang on the gap, and the coefficient above all on the assumption that electrons and holes have the same relaxation time. At 900 K they hold only for a perfect crystal, since a real one's defects can outnumber so few carriers. At 300 and 600 K the gap is too wide for the sums to give them.", "The values without an axis are for grains of all orientations side by side. It can conduct under 5% as well along a as it does at best, so the coefficient there is of little use, and a few carriers of the other sign can set it."]}, "run_times": {"this_property": ["r²SCAN single point, 2 runs (10 atoms): 8 s (32 k-points) and 10 s (128 k-points) on 4 vCPUs (AMD EPYC).", "r²SCAN single point with band energies, 2 runs (10 atoms, 32 k-points): 8 s (bands at 11 k-points) and 14 s (bands at 61 k-points) on 4 vCPUs (AMD EPYC).", "r²SCAN+SOC single point with band energies, 3 runs (10 atoms, 32 k-points): from 11 s (bands at 30 k-points) to 45 s (bands at 211 k-points) on 16 vCPUs (AMD EPYC), summing to 95 s.", "BoltzTraP2, band interpolation and Boltzmann transport (10 atoms, 7 bands, 369 irreducible k-points): 5 s on 4 vCPUs (AMD EPYC).", "BoltzTraP2, band interpolation and search for valleys (10 atoms, 7 bands, 369 irreducible k-points): 3 s on 4 vCPUs (AMD EPYC).", "Together these used 29 vCPU-minutes."]}}